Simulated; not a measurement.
{"formula": "MnNi12Zn3", "space_group": "P4/mmm", "property": "relaxed structure and formation energy", "method": {"name": "r²SCAN", "program": "dft", "known_error": "On magnetic metals in our tests, it missed measured formation enthalpies by 0.08 eV per atom and volumes by 2% on average. Its competing phases and elements may have used any of our builds. Put on one zero, their energies agreed within 0.13 meV per atom in nine of ten, but about one magnetic run in fifty ended in another state."}, "notes": ["A learned potential took the relaxation's first steps, and DFT finished it. No distortion of lower symmetry was looked for, except any that an order of spins or orbitals brings, so the crystal may be unstable against one.", "The hull is built from a list of measured and predicted phases of these elements, in the same method. Most of those were relaxed by a learned potential and then loosely by DFT, which in a few left the potential's cell as it was.", "In our tests the cohesive energies of 22 transition metals missed by 0.4 eV per atom on average, and a compound carries its elements' errors in proportion.", "The states at the Fermi level are averaged over about 0.1 eV.", "A label such as Ni1 counts that element's sites, in the structure's order.", "The formation energy is relative to antiferromagnetic δ-Mn (lower in r²SCAN than its usual form), ferromagnetic fcc Ni and hcp Zn.", "Our list of phases has no other structure of this formula, so none was compared.", "r²SCAN can give a metal moments that are too large, or that the real one lacks, and can choose the wrong order."], "values": {"formation_energy_eV_per_atom": -0.127, "energy_above_hull_meV_per_atom": 19, "cohesive_energy_eV_per_atom": 4.09, "band_gap_eV": 0.0, "states_at_fermi_level_per_eV_per_atom": 0.68, "unenhanced_sommerfeld_coefficient_mJ_per_K2_per_mol_of_atoms": 1.6, "density_g_per_cm3": 8.98, "volume_Å3_per_atom": 11.04, "magnetic_order": "ferromagnetic", "kind_of_order_is_decided_in_this_method": true, "net_moment_μB_per_formula_unit": 9.2, "dimensions_of_bonding": 3, "is_polar": false, "nearest_neighbours_Å": {"Ni–Ni": 2.49, "Ni–Zn": 2.49, "Mn–Ni": 2.5}, "neighbours": {"Mn": "12 Ni at 2.50 Å [cuboctahedron]", "Ni1": "8 Ni at 2.50 Å and 4 Mn at 2.50 Å [cuboctahedron]", "Ni2, Ni3 and Ni5": "8 Ni at 2.49 to 2.50 Å and 4 Zn at 2.49 to 2.50 Å [cuboctahedron]", "Ni4": "8 Ni (2 at 2.49 and 6 at 2.50 Å), 2 Zn at 2.50 Å and 2 Mn at 2.50 Å [cuboctahedron]", "Zn1 and Zn2": "12 Ni at 2.49 to 2.50 Å [cuboctahedron]"}, "shortest_distances_of_other_pairs_Å": {"Zn–Zn": 3.5, "Mn–Zn": 3.53, "Mn–Mn": 3.54}, "lowest_mixture_of_other_formulas": [{"formula": "NiZn", "space_group": "P4/mmm", "share_of_atoms": 0.375, "formation_energy_eV_per_atom": -0.254, "structure_is_from": "the Materials Project"}, {"formula": "Ni", "share_of_atoms": 0.375}, {"formula": "MnNi3", "space_group": "Pm-3m", "share_of_atoms": 0.25, "formation_energy_eV_per_atom": -0.203, "structure_is_from": "the Materials Project"}], "energy_above_that_mixture_meV_per_atom": 19}, "structure": {"cell": {"a": 3.542, "c": 14.077}, "sites": [["Mn", "1a", 0, 0, 0], ["Ni", "1c", 0.5, 0.5, 0], ["Ni", "1d", 0.5, 0.5, 0.5], ["Ni", "2h", 0.5, 0.5, 0.25], ["Ni", "4i", 0, 0.5, 0.1256], ["Ni", "4i", 0, 0.5, 0.3753], ["Zn", "1b", 0, 0, 0.5], ["Zn", "2g", 0, 0, 0.2511]], "relaxed_in": "r²SCAN", "before_relaxation": {"source": "a calculated one from the Alexandria database", "space_group": "P4/mmm", "cell": {"a": 3.574, "c": 14.285}, "sites": [["Mn", "1a", 0, 0, 0], ["Ni", "1c", 0.5, 0.5, 0], ["Ni", "1d", 0.5, 0.5, 0.5], ["Ni", "2h", 0.5, 0.5, 0.2489], ["Ni", "4i", 0, 0.5, 0.1238], ["Ni", "4i", 0, 0.5, 0.3748], ["Zn", "1b", 0, 0, 0.5], ["Zn", "2g", 0, 0, 0.2501]]}}, "notes_on_the_results": {"notes": ["The relaxed crystal is itself among the listed phases, one from Alexandria."]}, "run_times": {"relaxation_and_ground_state": ["The learned potential PET-OMat, first guess at the structure, which DFT may not use (16 atoms): 11 s on 4 vCPUs (Intel Xeon).", "r²SCAN single point, 3 runs (16 atoms, spin-polarised): from 19 s (50 k-points) to 24 s (256 k-points, light settings) on 4 vCPUs (Intel Xeon), summing to 65 s.", "r²SCAN single point, 8 runs (spin-polarised): from 10 s (16 atoms, 484 k-points, light settings) to 4.1 min (64 atoms, 196 k-points) on 16 vCPUs, summing to 11 min.", "r²SCAN relaxation, 2 runs (spin-polarised): 12 s (16 atoms, 256 k-points, 5 steps) and 28 s (32 atoms, 128 k-points, 4 steps) on 16 vCPUs (AMD EPYC).", "r²SCAN single point, 3 runs (spin-polarised, light settings): from 30 s (32 atoms, 128 k-points) to 8.4 min (64 atoms, 64 k-points) on 16 vCPUs, summing to 10 min.", "r²SCAN single point with band energies (16 atoms, 1,176 k-points, bands at 141 k-points, spin-polarised): 64 s on 16 vCPUs (Intel Xeon).", "Together these used 6.2 vCPU-hours."]}}